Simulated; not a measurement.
{"formula": "Cs4NpF10", "space_group": "I4/m", "property": "magnetic ground state among collinear orders", "method": {"name": "r²SCAN", "program": "dft", "known_error": "On compounds of Ce, Yb and the actinides in our tests, it told rightly whether a magnet has a net moment or is an antiferromagnet in 29 of 41, and gave moments to 30 of 43 that have no magnetic order."}, "notes": ["The moments are spins alone, and a site's is that within a sphere whose radius is about 0.4 of its atom's shortest bond.", "The values with spin–orbit coupling rest on a further run, with no atom moved and the spins started along c. All the others leave it out. A small change in an actinide's spin doesn't show that the coupling matters little.", "A partly filled 5f shell has several states in r²SCAN, and a calculation can end in one that is up to 0.1 eV per atom above the lowest, with another gap and another ranking of the magnetic orders.", "The moments on neptunium are the spins alone, without the orbital moment, which opposes the spin and is usually as large or larger. The real moments on neptunium, and their order, may be quite different, or they may vanish.", "The fillings of the 5f orbitals in these states weren't compared, so some of the difference between them may not be a coupling of the spins.", "r²SCAN puts the filled 5f levels of neptunium too high and the empty ones too low, so the real gap may be much wider than r²SCAN's, as it was by 1.5 to 2 eV in our tests of three dioxides."], "caution": "Some of these results are doubtful; see the notes after them.", "values": {"magnetic_order": "antiferromagnetic", "kind_of_order_is_decided_in_this_method": true, "net_moment_μB_per_formula_unit": 0.0, "site_moments_μB": {"Np": [0.97, -0.97]}, "with_spin_orbit": {"sizes_of_spin_moments_μB": {"Np": 0.89}}, "without_it_on_the_same_k_points": {"sizes_of_spin_moments_μB": {"Np": 0.97}}, "list_of_orders": [{"order": "the ground state's order (spins opposed in all of the Np–Np pairs at 6.77 Å and half at 7.97 Å)", "energy_meV_per_magnetic_atom": -200}, {"order": "spins opposed in none of the Np–Np pairs at 6.77 Å and half at 7.97 Å", "energy_meV_per_magnetic_atom": -199}, {"order": "parallel spins", "energy_meV_per_magnetic_atom": 0}, {"order": "spins opposed in none of the Np–Np pairs at 6.77 Å and all at 7.97 Å", "energy_meV_per_magnetic_atom": 1.3}]}, "structure": {"cell": {"a": 10.201, "c": 6.777}, "sites": [["Cs", "8h", 0.1952, 0.4067, 0], ["Np", "2a", 0, 0, 0], ["F", "4d", 0, 0.5, 0.25], ["F", "16i", 0.0819, 0.1484, 0.1813]], "relaxed_in": "r²SCAN", "starting_structure": "a calculated one from the Alexandria database"}, "ground_state": {"method": "r²SCAN", "program": "dft", "energy_above_hull_meV_per_atom": 0}, "notes_on_the_results": {"notes": ["By their coarse meshes of k-points, the list's energies can be several meV off.", "Spins are opposed in all of the Np–Np pairs at 6.78 Å and in half at 7.97 Å. The spins form alternating (101) layers, 5.6 Å apart.", "This is the lowest state found from five collinear starts. The list's distances and energies, per Np, are from rougher runs with fewer k-points, on the structure relaxed from parallel spins. With the two compared states relaxed and with the full k-points, this state lies 195 meV per Np below parallel spins. The list leaves out the state without moments, which lies at +474. In the list, the states at 0 and +1.3 are metals."]}}